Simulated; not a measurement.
{"what": "The passage of one Ag atom through monolayer 1T-SnS₂ with two S vacancies, one in each face and as close as they can be.", "series": ["Metals through monolayer 1T-SnS₂ with two S vacancies, one in each face and as close as they can be (the metal changes)", "Ag through openings in monolayer 1T-SnS₂ (the opening changes)", "Ag through sheets with two chalcogen vacancies, one in each face and as close as they can be (the sheet changes)"], "method": "Plane-wave PAW DFT in our DFT code, with a smooth cutoff about 420 eV, Gaussian smearing of 0.01 eV, a dipole correction and a search for lower electronic states at each minimum and top. Structures, and every value that names no other method, are from r²SCAN+rVV10 on Γ alone, at its own lattice constant. The values of HSE06+rVV10, rev-vdW-DF2, RPBE are single points at those structures, and not their own minima or saddles. HSE06's rVV10 has our DFT code's own fitted damping. RPBE has no dispersion. Each value under energies includes the change that r²SCAN+rVV10 gave on a Γ-centred 3×3 k-mesh. The periodic cell is neutral, with one guest, and the sheet free-standing, with no substrate, metal film or field. Energies are static, with no zero-point or thermal terms, and with collinear spin and no spin–orbit coupling.", "search": "The learned potential PET-MAD-S 1.6 proposed the structures: it dropped the atom on up to ten spots of each face (or of one, where they're alike) and put it at 16 random places in the sheet, all within 3.4 Å of the defect's middle, and relaxed 8 ways through, of which 3 had their minima relaxed in DFT. The minima and tops given here were then relaxed in r²SCAN+rVV10, with every atom free and the cell fixed, the tops by a climbing elastic band. The atom was also dropped into the widest channel in r²SCAN+rVV10 itself. The path is the lowest over all those hops, which may be joined through copies by symmetry. Hops that looked far lower than the highest weren't climbed. No search was made for a path on which one of the sheet's atoms goes on in the guest's place, so a lower route may exist. Bands were split at their relaxed dips, which then count as stops. The landings and the path were chosen on the coarser k-mesh. In choosing the deepest minimum, one more within 0.15 eV of the lowest was also compared on the finer one.", "lab_check": "The barriers are unchecked, as we found no measured one for a metal's passage through a known opening. Against related measurements, mostly on supported sheets or bulk crystals, r²SCAN+rVV10 missed two of our marks. Taking a top under the free atom's energy plus 0.3 eV as passable, it gave 4 of 5 reported outcomes (3 of them inferred with DFT's help), but not the only one that was blocked, Au at bilayer silica. For K on graphene it gave a binding 46% (0.46 eV) stronger, and a height just over 7% lower, than those on graphite, against marks of 25% and 7%. It met our marks on 6 bond lengths in graphene's holes (1.2% off on average; 4 are EXAFS fits of N-doped carbon powders) and on adatoms' sites and magnetism (5 of 6 right, but not Co's site).", "known_errors": "The search can miss a lower path or minimum. A second one, with other random starts and twice the effort, moved 5 of 58 random cases' barriers by over 0.1 eV: one down by 0.4 eV (53%), and four up by 8 to 14%. Another learned potential led DFT to a barrier over 0.1 eV lower in 2 of 27 (by 4 to 5%), and to such a deeper minimum in 1 of 28 (by 7% of its binding). Cells about twice as large moved 10 barriers by 0.05 eV on average (1.5% of their mean, but 45% of the smallest), and their binding energies by up to 7%, though the cases that depend most on the k-mesh weren't among them. In 4 cases VASP, on the same structures, differed by up to 0.02 eV in the barrier (at most 8%) and up to 0.13 eV in the binding energy (29% of that one).", "definitions": "A minimum counts if the guest has pulled none of the sheet's atoms from its place and lies within 4.2 Å of the defect's axis, or else only where no other was found. A landing is the lowest such one that an atom dropped from that side relaxed into, which can lie within the sheet, or at which the proposed paths stopped at over 2.0 Å from the middle on that side, if the way from there has the same top. A barrier is the path's top over that landing, so it leaves out the energy to get away again afterwards. The binding energy is the free atom's and the empty sheet's, less that of the deepest minimum that counts, which needn't lie on the path. A height is over the sheet's middle plane, as that lies about the atom. The solid metal is fcc Ag. An atom is out of its place if it has lost over half of its bonds or, except at a landing, if the guest has taken its site. Such exchanges weren't searched for, and can lie much deeper. Where the atom slides on from such a landing, over humps of under 0.1 eV, to a minimum that still lies over 0.2 Å on its side, that is the landing instead.", "empty_sheet": {"cell": "Sn16S30", "unstrained_lattice_constant_A": 3.655, "faces_are_alike": true, "widest_straight_channel_radius_to_the_nuclei_A": 2.09, "cell_moment_muB": {"r²SCAN+rVV10": 0.0, "HSE06+rVV10": 0.0, "rev-vdW-DF2": 0.0, "RPBE": 0.0}, "highest_filled_and_lowest_empty_level_from_the_upper_vacuum_eV": {"r²SCAN+rVV10": [-6.17, -5.03], "HSE06+rVV10": [-6.42, -4.85]}, "about": "This is the lowest form that was found from starts near the plain cut. One whose atoms have hopped to other sites could be lower.", "largest_move_as_the_opening_relaxed_A": 0.64}, "free_atom_moment_muB": {"r²SCAN+rVV10": 1.0, "HSE06+rVV10": 1.0, "rev-vdW-DF2": 1.0, "RPBE": 1.0}, "outcome": "From above the atom can stop at a height of 1.7 Å, but a way that never rises more than 0.1 eV above that leads on to a minimum that is 0.09 eV lower, in r²SCAN+rVV10 on the coarser k-mesh. So that minimum is taken as the landing.", "energies": {"barrier_from_above_eV": {"r²SCAN+rVV10": 0.75, "HSE06+rVV10": 0.63, "rev-vdW-DF2": 0.79, "RPBE": 0.72}, "binding_energy_eV": {"r²SCAN+rVV10": 2.24, "HSE06+rVV10": 1.95, "rev-vdW-DF2": 1.93, "RPBE": 1.14}, "top_over_the_free_atom_eV": {"r²SCAN+rVV10": -1.5, "HSE06+rVV10": -1.31, "rev-vdW-DF2": -1.13, "RPBE": -0.42}, "deepest_minimum_over_the_solid_metal_eV": {"r²SCAN+rVV10": 0.92}, "top_over_the_solid_metal_eV": {"r²SCAN+rVV10": 1.67}, "deepest_minimum_over_an_adatom_on_the_perfect_sheet_eV": {"r²SCAN+rVV10": -0.54, "HSE06+rVV10": -0.42, "rev-vdW-DF2": -0.35, "RPBE": -0.22}, "top_over_an_adatom_on_the_perfect_sheet_eV": {"r²SCAN+rVV10": 0.21, "HSE06+rVV10": 0.22, "rev-vdW-DF2": 0.44, "RPBE": 0.49}}, "agreement": {"barrier_from_above": "The 4 functionals span 0.16 eV (21% of r²SCAN+rVV10's value), and agree on the sign.", "binding_energy": "The 4 functionals span 1.10 eV (49% of r²SCAN+rVV10's value), and agree on the sign.", "top_over_the_free_atom": "The 4 functionals span 1.08 eV (72% of r²SCAN+rVV10's value), and agree on the sign."}, "rates": {"about": "log₁₀ of the passages a second of an atom at the upper landing, by Arrhenius's law with an assumed, and not calculated, attempt frequency of 10¹³ per second. It leaves out getting away on the far side, and the atom's leaving by easier ways.", "at_100_C": {"r²SCAN+rVV10": 2.9, "HSE06+rVV10": 4.5, "rev-vdW-DF2": 2.3, "RPBE": 3.3, "spread_in_decades": 2.2}, "at_400_C": {"r²SCAN+rVV10": 7.4, "HSE06+rVV10": 8.3, "rev-vdW-DF2": 7.1, "RPBE": 7.6, "spread_in_decades": 1.2}}, "landing_from_above": {"height_A": 1.18, "nearest_neighbours_A": {"S": [2.59, 2.69], "Sn": [2.86, 2.9, 2.98]}, "guest_hirshfeld_moment_muB": 0.06, "guest_bader_charge_e": 0.19, "sheet_bonds_opened": ["S–Sn from 2.63 to 4.06 Å"], "largest_move_of_a_sheet_atom_A": 1.06, "cell_moment_muB": {"r²SCAN+rVV10": 1.0, "HSE06+rVV10": 1.0, "rev-vdW-DF2": 1.0, "RPBE": 1.0}, "highest_filled_and_lowest_empty_level_from_the_upper_vacuum_eV": {"r²SCAN+rVV10": [-5.62, -5.31], "HSE06+rVV10": [-5.82, -5.17]}}, "top_of_the_path": {"height_A": 0.45, "nearest_neighbours_A": {"S": [2.53], "Sn": [2.59, 2.64, 2.8]}, "guest_hirshfeld_moment_muB": 0.0, "guest_bader_charge_e": 0.08, "sheet_bonds_opened": ["S–Sn from 2.74 to 3.42 Å", "S–Sn from 2.63 to 3.64 Å"], "largest_move_of_a_sheet_atom_A": 0.92, "cell_moment_muB": {"r²SCAN+rVV10": 1.0, "HSE06+rVV10": 1.0, "rev-vdW-DF2": 1.0, "RPBE": 1.0}, "highest_filled_and_lowest_empty_level_from_the_upper_vacuum_eV": {"r²SCAN+rVV10": [-5.81, -5.23], "HSE06+rVV10": [-6.04, -5.07]}, "energy_of_bending_the_sheet_alone_eV": 1.87}, "path": {"about": "From above to below, in r²SCAN+rVV10, without the finer mesh. Energies count from the landing from above, and the images' include the smearing's entropy.", "steps": [{"minimum_eV": 0.0, "height_A": 1.18, "nearest_neighbours_A": {"S": [2.59, 2.69], "Sn": [2.86, 2.9, 2.98]}}, {"hop": "climbed", "top_eV": 0.1, "images_height_A": [1.18, 1.08, 1.11, 1.71, 1.72], "images_eV": [0.0, 0.01, 0.05, 0.1, 0.09], "images_cell_moment_muB": [1.0, 1.0, 1.0, 1.0, 1.0]}, {"minimum_eV": 0.09, "height_A": 1.72, "nearest_neighbours_A": {"S": [2.62], "Sn": [2.73, 2.8]}}, {"hop": "climbed", "top_eV": 0.83, "images_height_A": [1.72, 1.79, 1.9, 1.86, 1.35, 0.45, -0.71, -1.46, -1.72], "images_eV": [0.09, 0.24, 0.48, 0.49, 0.6, 0.83, 0.56, 0.25, 0.09], "images_cell_moment_muB": [1.0, 1.0, 1.0, 1.0, 1.0, 1.0, 1.0, 1.0, 1.0]}, {"minimum_eV": 0.09, "height_A": -1.72, "nearest_neighbours_A": {"S": [2.62], "Sn": [2.73, 2.8]}}, {"hop": "climbed", "top_eV": 0.1, "images_height_A": [-1.72, -1.71, -1.09, -1.07, -1.18], "images_eV": [0.09, 0.1, 0.04, 0.01, 0.0], "images_cell_moment_muB": [1.0, 1.0, 1.0, 1.0, 1.0]}, {"minimum_eV": 0.0, "height_A": -1.18, "nearest_neighbours_A": {"S": [2.59, 2.69], "Sn": [2.86, 2.9, 2.98]}}], "crosses_this_far_from_the_axis_A": 1.3, "higher_paths_tops_eV": [0.98, 1.2]}, "structures": {"about": "Cartesian positions in Å, from r²SCAN+rVV10, of the guest and of 24 of the sheet's atoms about its way.", "cell": [[14.62, 0.0, 0.0], [-7.31, 12.662, 0.0], [0.0, 0.0, 17.0]], "empty": ["Sn -0.93 1.43 -0.62", "Sn -2.73 4.71 -0.12", "S -0.83 3.43 1.08", "S -2.94 2.68 -1.66", "Sn 2.73 -4.71 0.12", "Sn 0.93 -1.43 0.62", "S 2.94 -2.68 1.66", "S 0.83 -3.43 -1.08", "Sn 2.96 1.70 -0.58", "S 4.48 0.63 1.28", "S 2.75 -0.53 -1.54", "Sn 0.91 4.70 -0.26", "S 2.71 3.53 1.17", "S 1.10 2.77 -1.89", "Sn 4.54 -1.55 -0.04", "S 4.50 -3.69 -1.45", "S 4.83 2.78 -1.72", "Sn -4.54 1.55 0.04", "S -2.75 0.53 1.54", "S -4.48 -0.63 -1.28", "Sn -0.91 -4.70 0.26", "Sn -2.96 -1.70 0.58", "S -1.10 -2.77 1.89", "S -2.71 -3.53 -1.17"], "landing_from_above": ["Ag 0.12 1.19 1.12", "Sn -1.08 1.06 -1.61", "Sn -2.66 4.70 0.04", "S -0.85 3.68 1.49", "S -2.92 2.81 -1.74", "Sn 2.74 -4.72 0.10", "Sn 0.97 -1.44 0.28", "S 2.78 -2.59 1.60", "S 0.88 -3.54 -1.27", "Sn 2.73 1.57 -0.01", "S 4.63 0.54 1.51", "S 2.81 -0.56 -1.47", "Sn 0.88 4.71 0.03", "S 2.74 3.75 1.48", "S 0.90 2.70 -1.62", "Sn 4.57 -1.55 0.03", "S 4.55 -3.69 -1.38", "S 4.55 2.64 -1.43", "Sn -4.55 1.59 -0.17", "S -2.39 0.58 1.02", "S -4.51 -0.62 -1.43", "Sn -0.89 -4.72 0.14", "Sn -2.89 -1.72 0.33", "S -1.02 -2.69 1.68", "S -2.73 -3.60 -1.33"], "top_of_the_path": ["Ag 1.26 0.40 0.26", "Sn -1.06 1.60 -0.11", "Sn -2.77 4.78 -0.12", "S -0.80 3.75 1.14", "S -2.84 2.63 -1.55", "Sn 2.74 -4.76 0.27", "Sn 0.83 -1.91 1.35", "S 3.06 -2.85 1.93", "S 0.83 -3.40 -0.77", "Sn 2.80 2.00 -1.44", "S 4.56 0.56 1.41", "S 2.78 -0.41 -1.60", "Sn 0.89 4.78 -0.53", "S 2.63 3.30 0.72", "S 0.93 3.10 -2.45", "Sn 4.57 -1.50 0.10", "S 4.41 -3.60 -1.32", "S 4.99 2.83 -1.94", "Sn -4.59 1.55 0.06", "S -2.74 0.69 1.62", "S -4.49 -0.57 -1.31", "Sn -0.94 -4.83 0.38", "Sn -2.76 -1.64 0.41", "S -1.16 -3.09 2.22", "S -2.61 -3.70 -1.21"]}, "run_times": ["relaxation with r²SCAN+rVV10 in our DFT code (3 atoms): 7 s on 8 vCPUs (AMD EPYC).", "starting structures, relaxed by the learned potential PET-MAD-S 1.6 (46 atoms): 40 s on 4 vCPUs (AMD EPYC).", "r²SCAN+rVV10 relaxations in our DFT code, with searches for lower electronic states, 24 runs (46 to 47 atoms): 23 to 132 s each on 16 vCPUs (AMD EPYC).", "a search for resting places and paths, by the learned potential PET-MAD-S 1.6 (47 atoms): 498 s on 8 vCPUs (AMD EPYC).", "r²SCAN+rVV10 climbing elastic band in our DFT code, with a search for lower electronic states at its top, 5 runs (47 atoms): 362 to 500 s each on 16 vCPUs (AMD EPYC, AMD EPYC 9755, Intel Xeon).", "single points in our DFT code, with searches for lower electronic states, by r²SCAN+rVV10, rev-vdW-DF2, RPBE, 6 runs (1 to 47 atoms): 34 to 673 s each on 16 vCPUs (AMD EPYC, Intel Xeon 6975P-C).", "HSE06+rVV10 single point in our DFT code, started from r²SCAN+rVV10's, with searches for lower electronic states, 2 runs (47 atoms): 32 to 36 s each on one H100.", "HSE06+rVV10 single point in our DFT code, started from r²SCAN+rVV10's, with searches for lower electronic states, 3 runs (1 to 47 atoms): 17 to 29 s each on one H200.", "single points in our DFT code, with searches for lower electronic states, by r²SCAN+rVV10 (46 atoms): 68 s on 16 vCPUs (AMD EPYC).", "r²SCAN+rVV10 relaxation of the solid metal in our DFT code (1 atoms): 7 s on 8 vCPUs (AMD EPYC)."]}